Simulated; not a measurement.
{"formula": "Mo3Si", "space_group": "Pm-3n", "property": "relaxed structure and ground state", "method": {"name": "optB88-vdW", "program": "VASP 6.6.1", "in_general": "The crystal is relaxed with density functional theory in VASP, a plane-wave PAW code, using optB88-vdW, a nonlocal van der Waals functional, with spin. DFT starts from a learned potential's guess (PET-MAD or PET-OMat) where that lies near the starting structure, and from the starting structure too where the guess goes far. A few collinear magnetic orders are tried wherever a moment survives, and the relaxation keeps the starting symmetry unless such an order lowers it. All this is at 0 K, for perfectly ordered crystals, without zero-point energy, spin–orbit coupling or a Hubbard U. VASP gives the energies, forces and stresses, and our own optimiser moves the atoms and the cell, with the stress corrected for the finite cutoff."}, "structure": {"cell": {"a": 4.913}, "sites": [["Mo", "6c", 0.25, 0, 0.5], ["Si", "2a", 0, 0, 0]], "relaxed_in": "optB88-vdW", "starting_structure": "a measured one from the Crystallography Open Database", "before_relaxation": {"space_group": "Pm-3n", "cell": {"a": 4.889}, "sites": [["Mo", "6c", 0.25, 0, 0.5], ["Si", "2a", 0, 0, 0]]}}, "values": {"volume_Å3_per_atom": 14.83, "density_g_per_cm3": 8.85, "formation_energy_eV_per_atom": -0.248, "band_gap_eV": 0.0, "magnetic_order": "none"}, "measured": ["Measured at an unlisted temperature: a = 4.889 Å (Dopovidi Akademii Nauk Ukrains'koi RSR, Seriya A: Fiziko-Tekhnichni ta Matematichni Nauki, page 553, 1970; COD 1539541). The relaxed volume is 1.5% larger."], "notes_on_the_results": {"notes": ["Relaxed Mo₃Si: space group Pm-3n, 8 atoms in the primitive cell, 14.83 Å³ per atom, 8.85 g/cm³", "Neighbours: Mo has 10 Mo (2 at 2.46 and 8 at 3.01 Å) and 4 Si at 2.75 Å. Si has 12 Mo at 2.75 Å [icosahedron].", "Formation energy: −0.248 eV per atom, from bcc Mo (space group Im-3m) and Si (space group Fd-3m).", "Magnetism: no moments. No lower state came from starting with parallel spins.", "Band gap (optB88-vdW): none, so it is a metal. The density of states at the Fermi level, averaged over about 0.1 eV, is 0.45 per eV per atom."]}, "run_times": {"this_calculation": ["VASP, optB88-vdW single point, 4 runs (8 atoms): from 19 s (256 k-points, light settings) to 40 s (500 k-points) on 16 vCPUs, summing to 2.1 min.", "The learned potential PET-OMat, finite-difference Hessian to precondition DFT's relaxation (8 atoms): 9 s on 4 vCPUs (AMD EPYC).", "VASP, optB88-vdW relaxation (8 atoms, 256 k-points, 3 steps): 87 s on 16 vCPUs (Intel Xeon).", "VASP, optB88-vdW single point with band energies (8 atoms, 500 k-points, bands at 72 k-points): 76 s on 16 vCPUs (AMD EPYC).", "Together these used 78 vCPU-minutes."]}}